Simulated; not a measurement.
{"formula": "SbS8Cl3", "space_group": "P-1", "property": "relaxed structure and formation energy", "method": {"name": "r²SCAN+rVV10", "program": "dft", "known_error": "On crystals of molecules or chains in our tests, it missed measured formation enthalpies by 0.07 eV per atom and volumes by 3% on average. Its competing phases and elements may have used any of our builds. Put on one zero, their energies agreed within 0.13 meV per atom in nine of ten, but about one magnetic run in fifty ended in another state."}, "notes": ["A learned potential took the relaxation's first steps, and DFT finished it. No distortion of lower symmetry was looked for, except any that an order of spins or orbitals brings, so the crystal may be unstable against one.", "The values with spin–orbit coupling rest on a further run, with no atom moved. All the others leave it out.", "The hull is built from a list of measured and predicted phases of these elements, in the same method. Most of those were relaxed by a learned potential and then loosely by DFT, which in a few left the potential's cell as it was.", "The cohesive energy is relative to free atoms, and not to free molecules.", "A label such as S1 counts that element's sites, in the structure's order.", "The formation energy is relative to rhombohedral Sb, orthorhombic S₈ and Cl₂ molecules.", "Our list of phases has no other structure of this formula, so none was compared.", "In a crystal of molecules, the gap in r²SCAN+rVV10 was typically 35 to 45% narrower than by G₀W₀ in our tests."], "values": {"formation_energy_eV_per_atom": -0.367, "energy_above_hull_meV_per_atom": 0, "cohesive_energy_eV_per_atom": 2.98, "band_gap_eV": 2.73, "gap_is_direct": false, "least_direct_gap_eV": 2.77, "density_g_per_cm3": 2.56, "volume_Å3_per_atom": 26.21, "magnetic_order": "none", "formation_energy_with_spin_orbit_eV_per_atom": -0.364, "band_gap_with_spin_orbit_eV": 2.72, "least_direct_gap_with_spin_orbit_eV": 2.76, "dimensions_of_bonding": 0, "is_polar": false, "nearest_neighbours_Å": {"S–S": 2.05, "Sb–Cl": 2.39}, "neighbours": {"Sb": "4 Cl (2 at 2.39, 1 at 2.43 and 1 at 3.14 Å) and 1 S at 3.25 Å [SbCl₃ trigonal pyramid; 1 more S at 3.40 Å]", "S1, S2, S3, S4, S6, S7 and S8": "2 S at 2.05 to 2.06 Å (107 to 109° apart)", "S5": "2 S at 2.06 Å (110° apart) and 1 Sb at 3.25 Å", "Cl1": "2 Sb at 2.43 and 3.14 Å (103° apart)", "Cl2 and Cl3": "1 Sb at 2.39 Å"}, "lowest_mixture_of_other_formulas": [{"formula": "S", "share_of_atoms": 0.667}, {"formula": "SbCl3", "space_group": "Pnma", "share_of_atoms": 0.333, "formation_energy_eV_per_atom": -1.099, "structure_is_from": "the Materials Project"}], "energy_above_that_mixture_meV_per_atom": -1}, "structure": {"cell": {"a": 8.052, "b": 8.544, "c": 10.568, "alpha": 93.63, "beta": 107.73, "gamma": 111.98}, "sites": [["Sb", "2i", 0.1892, 0.4234, 0.1551], ["S", "2i", 0.0641, 0.2632, 0.5079], ["S", "2i", 0.1186, 0.1788, 0.861], ["S", "2i", 0.1625, 0.9903, 0.1813], ["S", "2i", 0.1612, 0.7365, 0.6489], ["S", "2i", 0.2898, 0.2997, 0.4425], ["S", "2i", 0.2958, 0.0669, 0.3877], ["S", "2i", 0.2894, 0.0461, 0.9099], ["S", "2i", 0.3483, 0.9877, 0.7419], ["Cl", "2i", 0.2293, 0.6153, 0.9961], ["Cl", "2i", 0.2434, 0.6505, 0.3278], ["Cl", "2i", 0.4871, 0.5416, 0.7901]], "relaxed_in": "r²SCAN+rVV10", "before_relaxation": {"source": "a calculated one from the Materials Project", "space_group": "P-1", "cell": {"a": 8.252, "b": 8.886, "c": 10.962, "alpha": 95.57, "beta": 107.6, "gamma": 111.25}, "sites": [["Sb", "2i", 0.1913, 0.4296, 0.1517], ["S", "2i", 0.0606, 0.2695, 0.4973], ["S", "2i", 0.1239, 0.1693, 0.8607], ["S", "2i", 0.1492, 0.9901, 0.1805], ["S", "2i", 0.16, 0.7336, 0.6539], ["S", "2i", 0.2779, 0.2992, 0.434], ["S", "2i", 0.2815, 0.0731, 0.3799], ["S", "2i", 0.2891, 0.0418, 0.9077], ["S", "2i", 0.3429, 0.9754, 0.7453], ["Cl", "2i", 0.23, 0.604, 0.998], ["Cl", "2i", 0.2475, 0.6516, 0.3214], ["Cl", "2i", 0.4959, 0.5432, 0.7881]]}}, "notes_on_the_results": {"notes": ["Through its 1 S and 4 Cl, Sb shares an edge with 1 Sb.", "The strongest bonds, judged by their lengths, form separate S₈ and SbCl₃ groups, and the shortest contact between those is Sb–Cl at 3.14 Å. That joins two of one kind of part, and not parts of different kinds.", "No moments survive from a start with parallel spins.", "The band gap is indirect, from a point near k = (0.13, −0.4, 0.08) to the zone-boundary point k = (0.5, 0, 0). The least direct gap lies at a point near k = (0.48, −0.3, 0.1). Here k is in the reciprocal axes of the conventional cell."]}, "run_times": {"relaxation_and_ground_state": ["The learned potential PET-MAD, first guess at the structure, which DFT may not use (24 atoms): 11 s on 4 vCPUs (AMD EPYC).", "r²SCAN+rVV10 single point (24 atoms, 18 k-points, spin-polarised): 12 s on 16 vCPUs (AMD EPYC).", "r²SCAN+rVV10 single point (24 atoms, 12 k-points): 14 s on 4 vCPUs (AMD EPYC).", "r²SCAN+rVV10 relaxation, 2 runs (24 atoms): 17 s (60 k-points, 2 steps) and 20 s (18 k-points, 10 steps) on 16 vCPUs (AMD EPYC).", "r²SCAN+rVV10 single point with band energies, 3 runs (24 atoms, 18 k-points): from 12 s (bands at 30 k-points) to 21 s (bands at 98 k-points) on 16 vCPUs (AMD EPYC), summing to 53 s.", "r²SCAN+rVV10+SOC single point with band energies (24 atoms, 12 k-points, bands at 16 k-points): 18 s on 16 vCPUs (AMD EPYC).", "Together these used 34 vCPU-minutes."]}}